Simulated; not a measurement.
{"material": "amorphous Fe₇₀Co₂₀B₁₀", "nominal_atomic_percent": {"B": 10.0, "Co": 20.0, "Fe": 70.0}, "how_its_cells_were_made": "The learned potential PET-OMat-S 1.0 cooled 4 melts of about 100 atoms (starting temperature 2500 to 3000 K) at 68 to 83 K/ps, with its pressure corrected to DFT's, to 45% of their starting temperature, and then to 300 K in a few ps. VASP, in r²SCAN at one k-point, with collinear spin from a ferromagnetic start, then relaxed each glass's atoms and volume at 0 K. So fast a quench leaves more disorder than a real glass has, and the composition may really crystallise or unmix.", "cell": "Number 4 of 4. One cell's values scatter about the glass's.", "atoms_in_the_cell": {"B": 10, "Co": 20, "Fe": 70}, "structure": {"method": "A learned potential's quench, relaxed in r²SCAN by VASP.", "cubic_cell_side_angstrom": 10.368, "positions_angstrom": {"B": [[2.0, 5.61, 5.72], [7.25, 2.95, 10.02], [1.06, 2.21, 9.73], [2.6, 1.61, 6.6], [5.03, 4.58, 2.81], [9.52, 5.49, 2.01], [0.63, 8.6, 7.99], [3.26, 9.29, 9.1], [6.06, 0.37, 8.58], [7.08, 5.52, 7.19]], "Co": [[8.99, 1.29, 6.96], [6.45, 6.07, 5.16], [0.46, 9.02, 1.25], [8.06, 1.97, 4.3], [4.9, 4.03, 4.69], [8.31, 7.04, 1.35], [2.76, 0.99, 9.56], [4.84, 10.03, 10.01], [7.7, 8.59, 4.98], [3.89, 1.91, 4.99], [9.92, 7.9, 4.79], [4.55, 6.61, 3.47], [9.34, 8.47, 9.65], [1.35, 1.14, 5.09], [3.89, 7.41, 9.61], [2.57, 3.32, 0.4], [9.26, 0.01, 4.96], [4.27, 4.73, 9.43], [0.47, 4.16, 9.43], [4.12, 1.57, 1.07]], "Fe": [[7.88, 4.04, 5.82], [6.05, 6.26, 10.26], [8.78, 4.21, 8.05], [7.02, 2.15, 7.98], [9.17, 0.36, 0.84], [0.76, 7.02, 6.51], [8.35, 4.65, 0.42], [2.28, 7.52, 4.65], [0.06, 6.59, 0.48], [10.08, 2.78, 5.33], [6.23, 2.17, 5.61], [6.59, 8.53, 9.05], [1.45, 0.99, 1.2], [8.39, 6.28, 3.78], [4.93, 7.87, 1.26], [5.18, 6.41, 7.84], [0.73, 2.08, 7.61], [8.16, 0.0, 8.87], [6.43, 8.21, 3.17], [2.13, 10.28, 7.66], [7.99, 2.49, 1.68], [6.53, 4.43, 8.86], [0.02, 6.44, 8.54], [2.82, 7.93, 7.24], [4.56, 1.26, 7.26], [9.06, 8.7, 7.19], [7.0, 4.02, 3.54], [6.47, 5.9, 2.18], [0.81, 9.39, 6.03], [4.95, 8.12, 5.43], [9.17, 2.23, 9.5], [0.5, 4.53, 6.95], [7.52, 0.27, 2.83], [0.34, 0.11, 9.27], [1.35, 2.93, 3.41], [8.03, 6.55, 8.94], [6.92, 10.23, 6.66], [2.96, 9.53, 1.01], [2.72, 5.21, 3.73], [2.43, 7.27, 1.78], [5.7, 2.03, 2.97], [6.9, 7.65, 6.89], [9.04, 8.87, 2.81], [1.6, 8.19, 9.68], [5.01, 2.34, 9.39], [3.14, 0.79, 3.12], [0.33, 7.0, 2.84], [4.9, 3.85, 7.08], [5.77, 3.73, 0.98], [0.31, 5.26, 4.6], [2.72, 3.15, 8.35], [3.21, 9.93, 5.47], [9.35, 3.86, 3.18], [5.55, 10.36, 4.53], [1.27, 9.47, 3.48], [8.87, 6.23, 6.32], [4.01, 5.91, 5.78], [5.29, 10.17, 2.01], [4.79, 9.23, 7.6], [6.74, 1.05, 0.24], [0.02, 2.87, 1.14], [2.16, 5.75, 10.05], [3.97, 5.44, 1.3], [10.05, 1.15, 3.01], [3.82, 8.82, 3.32], [2.67, 5.53, 7.75], [1.3, 4.87, 1.81], [7.28, 9.07, 0.87], [3.53, 3.22, 2.59], [2.42, 3.56, 5.78]]}}, "density": {"method": "The volume that VASP's r²SCAN gave after the learned potential's quench.", "known_error": "Against 31 measured amorphous metals it was 3% high on average, and its root-mean-square error in a change was 9%.", "g_per_cm3": 7.74}}